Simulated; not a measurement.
{"property": "formation energy and charge levels of a defect in a 2D semiconductor or insulator", "host": "monolayer MoTe₂ (2H)", "formula": "MoTe2", "defect": "K on a site of Te", "symbol": "K_Te", "series": ["Atoms on a site of Te, in monolayer MoTe₂, with what is put in changing", "Monolayers with K on the site of an anion, with the host changing"], "method": "Plane-wave PAW DFT in our DFT code, on a free-standing monolayer that repeats only in its plane, with no symmetry and no vibrations. r²SCAN+rVV10 made 101 rough relaxations in a cell of 36 sites at one k-point, from different sites, remade bonds, random moves and net spins, and from the lowest neutral shapes among 120 relaxations in a learned potential. The search had no starts from the learned potential PET-MAD. In 3,051 other cases its starts gave a neutral form over 0.1 eV (4% of a typical gap) below the other first starts' in 1.0%, and such a form of another defect in 2.4%. That test covered only neutral states. r²SCAN+rVV10 relaxed the lowest few at each charge in the main cell of 108 sites at Γ, and HSE06, which has no dispersion here, relaxed the lowest few of those, and each charge's shape at the next. r²SCAN+rVV10 also tried HSE06's lowest. rev-vdW-DF2 relaxed only r²SCAN+rVV10's lowest, or failing that HSE06's. Each of these three functionals has its own lattice, which is held. Forces were brought under 0.025 eV/Å. The charges from −2 to +2 were tried. The screened hybrid is a single point on HSE06's structure. It is r²SCAN with a share of exact exchange that follows the sheet's calculated screening, from 5% at short range to 100% at long range. Spin–orbit coupling is only in the values that name it, which are single points with any moment along the normal. Each listed charge's lowest state in the main cell was tested by our DFT code's search for lower electronic states. A charged cell is corrected to a lone defect by our own form of the dielectric-slab correction (after Komsa and others, Phys. Rev. X 4, 031044), with r²SCAN+rVV10's static polarisabilities and the far atoms' potentials.", "lab_check_and_known_error": "This kind missed its lab check for levels, sites and ionisation energies, and passed it for the type of doping. The levels were measured by tunnelling in Mo and W dichalcogenides on substrates, while these sheets are free, and are themselves uncertain by 0.1 to 0.35 eV. With spin–orbit shifts added, HSE06's one-electron levels missed 21 measured depths by 0.30 eV on average (14% of the gap, against a mark of 10%), mostly by being shallower, and ordered 87% of clearly different pairs rightly. Its charge transition levels missed 12 by 0.29 eV (15%), the screened hybrid's by 0.27 (14%), and both ordered only 55% rightly. HSE06 had the measured type of doping in 24 of 26 cases, and the site, shape or spin in 10 of 14, some of them measured on thicker crystals, and two hosts' ionisation energies missed by 3% on average. Before doubtful measurements were set aside those were 25 of 29, 10 of 15 and, for three hosts, 6%. No formation energy was checked against a measurement. In r²SCAN+rVV10, and mostly in Mo and W dichalcogenides, a cell about twice as large moved formation energies and levels by 0.02 eV on average (under 1% of the mean energy or gap), though a shallow carrier's can move by 0.2. In that functional VASP repeated 49 formation energies to 0.02 eV on average (0.7% of their mean size), and 99 levels to under 0.01 eV (0.3% of the gap). In 59 cases from across this kind, a search with three times the starts found an HSE06 state that was over 0.1 eV lower (4% of a typical gap) at 10 of 195 charges, by up to 0.85 eV, though at none in a Mo or W dichalcogenide.", "definitions": "A defect counts as named while its guests stay near their sites and no other atom leaves its own by most of a bond. Other defects of the same atoms, such as swaps, weren't searched in full. Charge transition levels are thermodynamic, between the lowest shapes and spins found at each charge, and include the weakly screened energy of charging a sheet in vacuum. Of the band gaps, only the screened hybrid's and G₀W₀'s have that energy too, so a level just beyond another method's edge (a negative depth) can be inside a free sheet's gap. The screened hybrid's depths can be a few tenths of an eV too large, as its gap is mostly wider than G₀W₀'s and lacks spin–orbit coupling. A substrate or a dielectric would narrow the gap, and make donors and acceptors shallower. A carrier spreads over the cell if its mean weight on the outer half of the atoms is over 60% of that on all. A charge that is only such a carrier isn't counted, and a method that doesn't hold a charge has no value for its levels. A defect that is positive at mid-gap acts as a donor, and one that is negative as an acceptor, while a neutral one may still be a deep trap. There two charges are given where a level lies within 0.1 eV, and a neutral defect's spread carrier counts as given up. The screening length is 2π times the in-plane polarisability. One-electron levels are Kohn–Sham eigenvalues above that method's valence band, aligned by the far atoms with no charge correction. They're among the ten bands on either side of the last filled one, less those that spread over the cell. Without spin or spin–orbit coupling each holds two electrons. HSE06's solid reservoirs have r²SCAN+rVV10's cells, which are scaled to its own minimum unless they hold layers, chains or molecules. In a limit that is rich in one of the host's elements, the monolayer sets the other's, and no further compound is considered. A method in which the monolayer is unstable against its elements has no such limits. Heights count from the bent sheet, and nearest atoms are in Å from the defect's middle, with z along the normal. Moments are Hirshfeld's. A small v is a vacancy.", "notes": ["K_Te(0) has opposed moments in HSE06, which favours them, so it may be a broken-symmetry stand-in for the true spin state. Its largest moment is 0.9 μB there, and 0.7 in r²SCAN+rVV10.", "At the charge +2 an atom drifted away from the sheet in at least one method, so the levels and the stable charges leave it out.", "In HSE06 the level to the charge -2 lies well inside the conduction band, and isn't listed."], "host_values": {"lattice_constants_Å": {"HSE06": [3.512], "r²SCAN+rVV10": [3.54], "rev-vdW-DF2": [3.538]}, "bonds_in_HSE06_Å": {"Mo–Te": [2.7]}, "band_gap_eV": {"HSE06": 1.57, "screened hybrid": 1.9, "r²SCAN+rVV10": 1.17, "rev-vdW-DF2": 1.11, "r²SCAN+rVV10 with spin–orbit coupling": 1.04, "G₀W₀ from r²SCAN, on HSE06's structure": 1.67}, "valence_band_from_the_vacuum_eV": {"HSE06": -5.22, "screened hybrid": -5.4, "r²SCAN+rVV10": -5.08, "rev-vdW-DF2": -5.08, "r²SCAN+rVV10 with spin–orbit coupling": -4.95}, "static_screening_length_in_r²SCAN+rVV10_Å": 67.6, "carriers_trapped_by_the_perfect_sheet": {"about": "In the same cells and methods, the sheet with no defect was searched for a pair of holes or of electrons that traps itself, from joined atoms and broken bonds, and in HSE06 for a single carrier, from a few distortions. A positive depth means that they are lower trapped than in the band, and a negative one that the state is metastable. No barrier to trapping was calculated, and none of this was checked against a measurement.", "states": [{"carriers": "an electron", "structure_in_HSE06": "No bond is made or broken. The largest moment is 0.78 μB, on Mo.", "transition": "(0/-1)", "below_the_conduction_band_eV": {"HSE06": -0.06, "screened hybrid": 0.02}}, {"carriers": "two electrons", "structure_in_HSE06": "No bond is made or broken. The largest moment is 0.80 μB, on Mo.", "transition": "(0/-2)", "below_the_conduction_band_eV": {"HSE06": -0.33, "screened hybrid": -0.24}}]}, "formation_energy_eV_per_formula_unit": {"HSE06": -1.0, "r²SCAN+rVV10": -0.66, "rev-vdW-DF2": -0.53}}, "formation_energy_when_neutral_eV": {"from bcc K and solid Te (P3_121)": {"HSE06": 1.06, "r²SCAN+rVV10": 0.86, "rev-vdW-DF2": 1.01}, "on the two limits": "They are lower bounds, since a guest's own compounds with the host's elements may form first, which can raise them by several eV.", "Mo-rich, with K from bcc K": {"HSE06": 0.56, "r²SCAN+rVV10": 0.52, "rev-vdW-DF2": 0.74}, "Te-rich, with K from bcc K": {"HSE06": 1.06, "r²SCAN+rVV10": 0.86, "rev-vdW-DF2": 1.01}}, "charge_with_the_Fermi_level_at_mid_gap": {"HSE06": "0", "screened hybrid": "0", "r²SCAN+rVV10": "0", "rev-vdW-DF2": "0"}, "charges_stable_within_the_gap": {"HSE06": [1, 0, -1], "screened hybrid": [1, 0, -1]}, "charge_transition_levels": [{"transition": "(+1/0)", "from_the_vacuum_eV": {"HSE06": -4.81, "screened hybrid": -4.73, "r²SCAN+rVV10": -4.77, "rev-vdW-DF2": -4.69, "r²SCAN+rVV10 with spin–orbit coupling": -4.75}, "above_the_valence_band_eV": {"HSE06": 0.41, "screened hybrid": 0.67, "r²SCAN+rVV10": 0.31, "rev-vdW-DF2": 0.39, "r²SCAN+rVV10 with spin–orbit coupling": 0.2}, "below_the_conduction_band_eV": {"HSE06": 1.16, "screened hybrid": 1.24, "r²SCAN+rVV10": 0.87, "rev-vdW-DF2": 0.71, "r²SCAN+rVV10 with spin–orbit coupling": 0.84}}, {"transition": "(0/-1)", "from_the_vacuum_eV": {"HSE06": -4.04, "screened hybrid": -3.99, "r²SCAN+rVV10": -4.03, "rev-vdW-DF2": -3.96, "r²SCAN+rVV10 with spin–orbit coupling": -4.01}, "above_the_valence_band_eV": {"HSE06": 1.17, "screened hybrid": 1.41, "r²SCAN+rVV10": 1.05, "rev-vdW-DF2": 1.12, "r²SCAN+rVV10 with spin–orbit coupling": 0.93}, "below_the_conduction_band_eV": {"HSE06": 0.4, "screened hybrid": 0.49, "r²SCAN+rVV10": 0.13, "rev-vdW-DF2": -0.01, "r²SCAN+rVV10 with spin–orbit coupling": 0.1}}], "agreement_of_the_methods": "HSE06, r²SCAN+rVV10 and rev-vdW-DF2 agree on the sign of the formation energy from the elements, and span 0.20 eV, or 19% of the largest. HSE06, screened hybrid, r²SCAN+rVV10 and rev-vdW-DF2 agree on its charge at mid-gap. From the vacuum, the 4 functionals' (+1/0) levels span 0.12 eV, or 8% of HSE06's gap. From the vacuum, the 4 functionals' (0/-1) levels span 0.08 eV, or 5% of HSE06's gap.", "states": [{"charge": 1, "method": "HSE06", "net_spin_μB": 0, "structure": "One K lies 1.68 Å outwards from a site of Te, with 6 Te at 3.77 (×4) and 3.79 (×2) Å and 3 Mo at 3.98 (×2) and 4.00 Å.", "Bader_charges_e": ["K +0.87"], "one_electron_levels_in_the_gap_eV": {"HSE06": ["1.21 (×2): empty, 71% on Mo, 28% on Te"], "r²SCAN+rVV10 with spin–orbit coupling": ["0.69 (×4): empty"]}, "charge_correction_eV": 0.79, "nearest_atoms": ["K 0.00 0.01 3.39", "Mo -1.62 0.93 -0.13", "Mo 1.62 0.93 -0.13", "Mo 0.00 -1.88 -0.13", "Te 3.38 -0.01 1.71", "Te -3.38 -0.01 1.71", "Te -1.69 2.92 1.71", "Te 1.69 2.92 1.71", "Te 1.69 -2.94 1.71", "Te -1.69 -2.94 1.71", "Te 0.00 -0.01 -2.02"]}, {"charge": 0, "method": "HSE06", "net_spin_μB": 1, "structure": "One K lies 1.45 Å outwards from a site of Te, with 6 Te at 3.68 (×2) and 3.72 (×4) Å and 3 Mo at 3.81 and 3.85 (×2) Å.", "largest_moments_μB": ["Mo 0.91", "Mo 0.91", "Mo -0.66", "Mo -0.25", "Mo -0.06", "Mo -0.06"], "Bader_charges_e": ["K +0.84"], "one_electron_levels_in_the_gap_eV": {"HSE06": ["0.20: up, filled, 67% on Mo, 32% on Te", "1.46: up, empty, 73% on Mo, 25% on Te", "1.37: down, empty, 74% on Mo, 24% on Te"], "r²SCAN+rVV10 with spin–orbit coupling": ["0.25: filled", "0.92 (×2): empty"]}, "nearest_atoms": ["K 0.00 0.02 3.16", "Mo 0.00 -1.91 -0.12", "Mo -1.74 0.92 -0.16", "Mo 1.74 0.92 -0.16", "Te 1.71 -2.96 1.71", "Te -1.71 -2.96 1.71", "Te -1.72 2.92 1.69", "Te 1.72 2.92 1.69", "Te 3.43 -0.03 1.73", "Te -3.43 -0.03 1.73", "Te 0.00 0.01 -1.98"], "next_states_found": [{"higher_by_eV": {"HSE06": 0.34}, "net_spin_μB": 3, "structure": "One K lies 1.31 Å outwards from a site of Te, with 6 Te at 3.70 Å and 3 Mo at 3.83 Å."}]}, {"charge": -1, "method": "HSE06", "net_spin_μB": 2, "structure": "One K lies 1.31 Å outwards from a site of Te, with 6 Te at 3.66 Å and 3 Mo at 3.74 Å.", "largest_moments_μB": ["Mo 0.88", "Mo 0.88", "Mo 0.88", "Mo -0.26", "Mo -0.26", "Mo -0.26"], "Bader_charges_e": ["K +0.82"], "one_electron_levels_in_the_gap_eV": {"HSE06": ["0.39 (×2): up, filled, 70% on Mo, 29% on Te", "0.17: down, filled, 70% on Mo, 23% on Te, 8% on K"], "r²SCAN+rVV10 with spin–orbit coupling": ["0.04: filled", "0.41: filled", "0.46: filled"]}, "charge_correction_eV": 0.54, "nearest_atoms": ["K 0.00 0.00 3.02", "Mo -1.71 0.99 -0.16", "Mo 1.71 0.99 -0.16", "Mo 0.00 -1.98 -0.16", "Te -1.70 2.96 1.71", "Te 1.71 -2.95 1.71", "Te 3.42 0.00 1.71", "Te 1.70 2.96 1.71", "Te -1.71 -2.95 1.70", "Te -3.42 0.00 1.71", "Te 0.00 0.00 -1.96"], "next_states_found": [{"higher_by_eV": {"HSE06": 0.17}, "net_spin_μB": 0, "structure": "One K lies 1.30 Å outwards from a site of Te, with 6 Te at 3.65 (×4) and 3.69 (×2) Å and 3 Mo at 3.74 Å. Its moments are opposed (a broken-symmetry state), so this isn't a true gap between multiplets."}, {"higher_by_eV": {"HSE06": 0.37}, "net_spin_μB": 0, "structure": "One K lies 1.35 Å outwards and 0.06 Å sideways from a site of Te, with 6 Te at 3.60 (×2), 3.63 (×2) and 3.73 (×2) Å and 3 Mo at 3.71 (×2) and 3.79 Å. Of the host's atoms, these have drawn together: Mo–Mo from 3.51 to 2.98 Å."}]}], "lowest_neutral_shapes_of_the_search": [{"method": "r²SCAN+rVV10, roughly, in the small cell", "above_the_lowest_eV": 0.0, "net_spin_μB": 1, "structure": "One K lies 1.40 Å outwards from a site of Te, with 6 Te at 3.69 (×2), 3.71 (×2) and 3.73 (×2) Å and 3 Mo at 3.75 and 3.79 (×2) Å."}, {"method": "r²SCAN+rVV10, roughly, in the small cell", "above_the_lowest_eV": 0.36, "net_spin_μB": 3, "structure": "One K lies 1.18 Å outwards from a site of Te, with 6 Te at 3.68 (×4) and 3.69 (×2) Å and 3 Mo at 3.75 Å."}, {"method": "r²SCAN+rVV10, roughly, in the small cell", "above_the_lowest_eV": 0.53, "net_spin_μB": 1, "structure": "One Te lies 1.31 Å inwards and 0.05 Å sideways from a site of Te, with 3 Mo at 2.59 and 2.62 (×2) Å and 1 K at 3.41 Å. One K lies 1.14 Å outwards from a site of Te, with 7 Te at 3.41, 3.65, 3.69 (×3) and 3.73 (×2) Å and 3 Mo at 3.87 and 3.94 (×2) Å. Those two sites are 3.58 Å apart, one above the other. Of the host's atoms, these have drawn together: Mo–Mo from 3.54 to 3.12 Å (×2), Mo–Mo from 3.54 to 3.13 Å, Mo–Mo from 3.54 to 3.15 Å, Mo–Mo from 3.54 to 3.17 Å and Mo–Mo from 3.54 to 3.18 Å."}, {"method": "r²SCAN+rVV10, roughly, in the small cell", "above_the_lowest_eV": 1.17, "net_spin_μB": 1, "structure": "One Te lies 0.38 Å along the normal and 1.27 Å sideways from a site of Mo, with 3 Mo at 2.60 (×2) and 2.86 Å and 1 K at 3.56 Å. From it, that site's other neighbours are 4 Te at 3.44 (×2) and 3.75 (×2) Å. One Mo lies in the sheet's middle plane, in a hollow, with 2 Mo at 2.68 Å and 7 Te at 2.72 (×2), 2.74 (×2), 2.85 (×2) and 2.88 Å. One K lies 1.36 Å outwards and 0.30 Å sideways from a site of Te, with 7 Te at 3.57 (×3), 3.71 (×2) and 4.07 (×2) Å and 2 Mo at 3.84 Å. A site of Te is empty, and around it Mo–Mo is 2.77 Å, against 3.54 Å in the perfect sheet. Of the host's atoms, these have drawn together: Mo–Mo from 3.54 to 2.77 Å and Mo–Mo from 3.54 to 3.12 Å (×2)."}], "run_times": ["r²SCAN+rVV10 single point in our DFT code (36 atoms): 14 s on 4 vCPUs (AMD EPYC).", "r²SCAN+rVV10 rough relaxations of the search, up to eight in turn, in our DFT code, 24 runs (36 atoms): 63 to 14,036 s each on 4 vCPUs (AMD EPYC 9755).", "relaxations with a learned potential, and not DFT (36 atoms): 4 s on one shared H100.", "r²SCAN+rVV10 single point in our DFT code, 6 runs (108 atoms): 43 to 313 s each on 16 vCPUs (AMD EPYC, AMD EPYC 9755).", "r²SCAN+rVV10 relaxation in our DFT code, 14 runs (108 atoms): 158 to 4,538 s each on 16 vCPUs (AMD EPYC 9755, Intel Xeon 6975P-C, Intel Xeon Platinum 8488C).", "HSE06 single point in our DFT code (108 atoms): 14 s on one H100.", "HSE06 relaxation in our DFT code, 15 runs (108 atoms): 14 to 72 s each on one H100.", "HSE06 search for a lower electronic state in our DFT code, 4 runs (108 atoms): 54 to 72 s each on one H100.", "r²SCAN+rVV10 search for a lower electronic state in our DFT code, 5 runs (108 atoms): 607 to 2,861 s each on 16 vCPUs (AMD EPYC 9755).", "screened hybrid single point in our DFT code (108 atoms): 31 s on one H200.", "screened hybrid single point with a search for a lower electronic state in our DFT code, 4 runs (108 atoms): 48 to 146 s each on one H100.", "rev-vdW-DF2 single point in our DFT code (108 atoms): 26 s on 16 vCPUs (AMD EPYC).", "rev-vdW-DF2 relaxation with a search for a lower electronic state in our DFT code, 4 runs (108 atoms): 159 to 787 s each on 16 vCPUs (AMD EPYC 9755).", "r²SCAN+rVV10 spin–orbit single point in our DFT code (108 atoms): 15 s on one H200.", "r²SCAN+rVV10 spin–orbit single point with a search for a lower electronic state in our DFT code, 4 runs (108 atoms): 26 to 72 s each on one H100."]}